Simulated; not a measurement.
{"material": "amorphous Al₅₂Ge₄₈ oxide", "family": "silicate glasses and oxynitrides", "design": {"base": "Al", "second": "Ge", "second_percent": 48, "third": null, "third_percent": 0, "fourth": null, "fourth_percent": 0, "nitrogen": 0}, "nominal_atomic_percent": {"Al": 18.98, "Ge": 17.52, "O": 63.5}, "method": "One cell of this glass, which learned potentials quenched from the melt and DFT then relaxed. One cell's values scatter about the glass's. Springs kept the hot anions from pairing. So fast a quench leaves more disorder than a real glass has, and the composition may really crystallise or unmix. VASP then calculated the cells in r²SCAN+rVV10 at one k-point, without spin. A cell counts as relaxed if no force is over 0.15 eV/Å. A learned potential proposes how the ions follow a strain or a field, and directions in which it slides are pinned. That can leave one cell's modulus a fifth too high. The moduli are Voigt's averages, an upper bound. Neighbours are counted within 1.32 times the cation's usual distance to its three nearest anions, and their means are over the cations. The mean bond length averages each kind of bond's median. The formation energy is from the elements' crystals and molecules, whose runs had their own cutoff and k-meshes, with no correction. The electrons' responses are plain r²SCAN's. The spectrum is of independent electrons on a finer mesh, with the empty bands raised by HSE06's shift. Tauc's line is fitted where α is 30,000 to 200,000 per cm, and no gap is given where it ends well below the cells' lowest transitions. The index is at 633 nm, from ε∞ in a finite field, with that spectrum's dispersion.", "check_against_measurements": {"summary": "Against measurements on dense films and bulk glasses of oxides and oxynitrides, this method's mean error, and its root-mean-square error in a change, were: density 1% low and 5% (45 cases); Young's modulus 18% low and 21% (29 cases); index 1% high and 3% (34 cases); dielectric constant κ 3% low and 37% (76 cases); Tauc gap 13% low and 23% (31 cases, and 1 with no value). Over amorphous materials of all sorts, they were 1% high and 2% for 50 bond lengths, and 1% high and 13% for 53 coordination numbers. No formation energy or thermal conductivity was compared.", "properties": {"density": {"bar": "met", "least_change_taken_as_resolved": "12%"}, "Young's modulus": {"bar": "missed, with an error in a change of 21% (23% among films), against a bar of 11% and 64% for predicting no change", "least_change_taken_as_resolved": "26%"}, "refractive index": {"bar": "missed, with an error in a change of 4.1% among films, against a bar of 3.5% and 19% for predicting no change", "least_change_taken_as_resolved": "7%"}, "dielectric constant κ": {"bar": "missed, with an error in a change of 37% (45% among films), against a bar of 15% and 90% for predicting no change", "least_change_taken_as_resolved": "45%"}, "Tauc gap": {"bar": "missed, with an error in a change of 23%, against a bar of 9% and 39% for predicting no change", "least_change_taken_as_resolved": "26%"}, "mean bond length": {"bar": "missed, with an error in a change of 2.7% among films, against a bar of 2% and 22% for predicting no change", "least_change_taken_as_resolved": "4%"}, "mean coordination number": {"bar": "missed, with an error in a change of 13% (15% among films), against a bar of 10% and 69% for predicting no change", "least_change_taken_as_resolved": "17%"}}}, "atoms_in_the_cell": {"Al": 20, "Ge": 18, "O": 66}, "density_g_per_cm3": 3.8, "youngs_modulus_gpa": 100.186, "mean_coordination": 4.447, "mean_bond_length_angstrom": 1.788, "formation_energy_ev_per_atom": -2.421, "static_dielectric_constant": 8.009, "refractive_index": 1.714, "tauc_gap_ev": 4.333, "bulk_modulus_gpa": 77.593, "shear_modulus_gpa": 38.989, "electronic_dielectric_constant": 2.882, "hse06_gap_between_levels_at_gamma_ev": 4.371, "failures": [], "structure_from_the_learned_potential": {"cubic_cell_side_angstrom": 10.848, "positions_angstrom": {"Al": [[10.513, 8.385, 10.341], [1.877, 8.337, 4.622], [3.146, 2.513, 7.755], [0.573, 3.838, 3.386], [0.461, 2.168, 1.186], [2.603, 4.054, 0.07], [0.127, 5.5, 0.976], [6.716, 2.422, 0.799], [4.671, 7.405, 5.226], [2.978, 0.354, 4.438], [4.006, 6.515, 9.663], [0.27, 0.574, 3.65], [8.898, 9.56, 3.12], [0.649, 8.506, 2.181], [3.831, 1.69, 10.251], [5.294, 5.348, 1.232], [8.905, 2.004, 10.128], [5.764, 10.62, 2.786], [10.08, 6.636, 3.826], [1.17, 2.16, 5.861]], "Ge": [[3.397, 4.334, 4.822], [7.379, 3.659, 6.221], [0.83, 6.089, 8.866], [7.198, 8.857, 6.493], [9.535, 0.147, 6.668], [4.823, 9.429, 10.473], [6.71, 6.119, 7.787], [6.235, 1.858, 8.543], [1.077, 0.229, 8.639], [3.919, 8.033, 2.179], [7.804, 10.148, 0.418], [2.095, 10.496, 0.509], [2.456, 8.237, 7.439], [7.7, 1.165, 4.666], [7.987, 5.15, 10.535], [10.261, 4.705, 6.325], [4.532, 10.233, 7.251], [4.533, 2.363, 2.47]], "O": [[8.005, 3.402, 0.067], [1.581, 1.653, 7.548], [4.479, 3.206, 3.999], [7.892, 1.536, 8.787], [4.473, 1.22, 8.28], [4.523, 6.425, 2.374], [8.168, 1.191, 6.36], [4.2, 7.838, 10.842], [7.462, 9.874, 2.112], [5.718, 3.702, 1.672], [9.042, 0.366, 3.847], [4.165, 5.763, 5.414], [2.135, 0.888, 9.908], [8.978, 3.705, 6.955], [3.121, 3.182, 9.381], [5.108, 9.245, 1.848], [1.819, 1.659, 4.313], [1.581, 7.554, 6.134], [2.347, 8.934, 1.638], [6.283, 8.074, 5.243], [6.006, 1.364, 2.001], [8.842, 9.439, 6.164], [4.085, 0.624, 3.117], [6.277, 10.225, 7.212], [1.444, 0.759, 1.65], [0.926, 9.683, 10.255], [10.689, 7.477, 8.864], [0.205, 3.553, 5.237], [5.63, 2.152, 10.209], [10.551, 2.041, 10.495], [10.676, 2.266, 2.842], [3.908, 10.829, 0.272], [3.74, 0.271, 6.002], [3.959, 5.229, 0.024], [1.162, 3.844, 1.259], [1.762, 9.814, 7.625], [2.507, 6.936, 8.667], [10.812, 0.757, 5.625], [0.561, 4.893, 7.655], [8.06, 1.04, 0.51], [4.026, 8.482, 6.596], [1.377, 5.373, 10.355], [0.826, 7.469, 3.56], [3.471, 2.578, 0.988], [9.034, 9.17, 10.655], [9.001, 7.884, 3.391], [9.805, 6.074, 5.44], [6.42, 0.04, 4.396], [6.436, 9.935, 10.19], [2.106, 4.629, 3.733], [7.393, 2.92, 4.602], [4.081, 9.467, 8.822], [10.541, 9.939, 2.5], [0.191, 7.4, 0.901], [7.638, 5.087, 8.833], [6.85, 5.335, 6.211], [10.437, 5.245, 2.724], [7.449, 7.697, 7.779], [2.827, 3.336, 6.237], [3.58, 8.182, 3.989], [6.748, 5.997, 0.52], [9.644, 5.49, 10.702], [6.063, 2.977, 7.22], [5.108, 6.275, 8.391], [10.186, 0.17, 8.315], [1.653, 10.024, 4.235]]}}, "structure_relaxed_by_dft": {"cubic_cell_side_angstrom": 10.825, "positions_angstrom": {"Al": [[10.498, 8.366, 10.313], [1.864, 8.327, 4.627], [3.135, 2.509, 7.739], [0.572, 3.826, 3.376], [0.462, 2.167, 1.182], [2.612, 4.038, 0.075], [0.142, 5.488, 0.974], [6.724, 2.411, 0.8], [4.651, 7.397, 5.217], [2.962, 0.36, 4.417], [3.996, 6.492, 9.65], [0.266, 0.58, 3.627], [8.874, 9.539, 3.107], [0.648, 8.491, 2.176], [3.839, 1.684, 10.227], [5.306, 5.341, 1.242], [8.904, 1.999, 10.092], [5.749, 10.59, 2.782], [10.054, 6.62, 3.815], [1.175, 2.161, 5.851]], "Ge": [[3.389, 4.328, 4.813], [7.357, 3.637, 6.2], [0.829, 6.069, 8.854], [7.174, 8.858, 6.487], [9.51, 0.165, 6.652], [4.813, 9.402, 10.466], [6.691, 6.107, 7.763], [6.23, 1.817, 8.511], [1.062, 0.242, 8.647], [3.909, 8.004, 2.167], [7.792, 10.124, 0.41], [2.1, 10.485, 0.521], [2.441, 8.231, 7.444], [7.67, 1.162, 4.635], [7.985, 5.14, 10.503], [10.236, 4.695, 6.314], [4.494, 10.228, 7.247], [4.539, 2.357, 2.466]], "O": [[8.008, 3.392, 0.062], [1.561, 1.666, 7.549], [4.478, 3.194, 4.004], [7.894, 1.518, 8.759], [4.44, 1.201, 8.275], [4.528, 6.402, 2.393], [8.135, 1.206, 6.333], [4.179, 7.806, 0.017], [7.441, 9.852, 2.104], [5.725, 3.692, 1.668], [9.024, 0.36, 3.836], [4.134, 5.762, 5.422], [2.143, 0.894, 9.908], [8.959, 3.684, 6.944], [3.128, 3.183, 9.362], [5.101, 9.22, 1.84], [1.808, 1.669, 4.289], [1.552, 7.551, 6.138], [2.338, 8.921, 1.632], [6.262, 8.057, 5.238], [6.016, 1.352, 2.002], [8.82, 9.43, 6.149], [4.076, 0.618, 3.102], [6.251, 10.228, 7.213], [1.434, 0.761, 1.673], [0.916, 9.681, 10.233], [10.683, 7.473, 8.832], [0.211, 3.552, 5.221], [5.637, 2.123, 10.186], [10.554, 2.026, 10.457], [10.631, 2.267, 2.826], [3.915, 10.812, 0.286], [3.725, 0.296, 5.979], [3.968, 5.212, 0.04], [1.168, 3.832, 1.262], [1.775, 9.826, 7.615], [2.504, 6.912, 8.656], [10.791, 0.772, 5.612], [0.56, 4.862, 7.651], [8.064, 1.036, 0.503], [4.002, 8.481, 6.576], [1.391, 5.357, 10.343], [0.82, 7.457, 3.556], [3.468, 2.572, 0.987], [9.012, 9.124, 10.632], [8.976, 7.865, 3.382], [9.782, 6.069, 5.433], [6.404, 0.011, 4.395], [6.425, 9.914, 10.159], [2.106, 4.62, 3.708], [7.371, 2.92, 4.565], [4.064, 9.421, 8.819], [10.509, 9.916, 2.472], [0.208, 7.382, 0.891], [7.622, 5.068, 8.805], [6.831, 5.32, 6.183], [10.418, 5.234, 2.715], [7.428, 7.691, 7.773], [2.814, 3.323, 6.221], [3.562, 8.172, 3.98], [6.752, 5.998, 0.52], [9.648, 5.478, 10.66], [6.037, 2.952, 7.199], [5.083, 6.262, 8.363], [10.148, 0.168, 8.308], [1.635, 10.01, 4.22]]}}, "run_times": ["melt and quench on the learned potential PET-MAD-S 1.6 (with VASP's single points, to correct its pressure), 6 runs (96 to 104 atoms): 2,809 to 8,123 s each on 4 vCPUs (AMD EPYC, Intel Xeon).", "r²SCAN+rVV10 relaxation in VASP, 6 runs (96 to 104 atoms): 412 to 885 s each on 16 vCPUs (AMD EPYC, Intel Xeon).", "r²SCAN response to a field in VASP, 4 runs (96 to 104 atoms): 817 to 3,990 s each on 16 vCPUs (AMD EPYC, Intel Xeon).", "r²SCAN+rVV10 force constants in VASP, 4 runs (96 to 104 atoms): 842 to 1,398 s each on 16 vCPUs (AMD EPYC, Intel Xeon).", "r²SCAN+rVV10 elastic constants in VASP, 6 runs (96 to 104 atoms): 1,386 to 1,906 s each on 16 vCPUs (AMD EPYC, Intel Xeon).", "HSE06 levels in VASP, 4 runs (96 to 104 atoms): 185 to 271 s each on 16 vCPUs (AMD EPYC, Intel Xeon).", "r²SCAN optical spectrum in VASP, 4 runs (96 to 104 atoms): 464 to 1,073 s each on 16 vCPUs (AMD EPYC, Intel Xeon)."]}